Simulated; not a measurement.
{"formula": "Y3SbSe2", "space_group": "P-3m1", "property": "plasma frequency and Fermi velocity", "method": {"name": "r²SCAN+rVV10", "program": "The DFT code and BoltzTraP2 26.3.1", "known_error": "In our tests on 28 metals, its plasma frequencies missed the measured ones by 13% in the median and were mostly too high, most of all in the magnets Fe and FeSn, at 1.7 and 2.6 times the measured."}, "notes": ["BoltzTraP2 interpolated the bands from 2719 irreducible k-points. The sums over the Fermi surface are at 300 K, without spin–orbit coupling. The plasma frequency is Drude's, unscreened. All electrons are taken to have one mean free path λ, which isn't calculated. Correlations that make electrons heavier are left out."], "values": {"plasma_frequency_eV": 4.18, "rms_fermi_velocity_1e5_m_per_s": 6.39, "resistivity_times_mean_free_path_1e-16_ohm_m2": 19.2, "lowest_plasma_frequency_eV": 3.72, "highest_plasma_frequency_eV": 4.39, "resistivity_times_mean_free_path_along_best_axis_1e-16_ohm_m2": 17.3, "resistivity_times_mean_free_path_along_worst_axis_1e-16_ohm_m2": 24.7}, "structure": {"cell": {"a": 4.176, "c": 10.143}, "sites": [["Y", "1a", 0, 0, 0], ["Y", "2d", "1/3", "2/3", 0.3203], ["Sb", "1b", 0, 0, 0.5], ["Se", "2d", "1/3", "2/3", 0.8411]], "relaxed_in": "r²SCAN+rVV10", "starting_structure": "a calculated one from the Open Quantum Materials Database"}, "ground_state": {"method": "r²SCAN+rVV10", "program": "dft", "energy_above_hull_meV_per_atom": 11, "magnetic_order": "none"}, "notes_on_the_results": {"notes": ["The plasma frequency is 4.39 eV in the ab plane and 3.72 along c, with a root mean square of 4.18. On their own k-mesh, these sums have 0.42 states per eV and atom at the Fermi level.", "The resistivity times λ is 17.3 × 10⁻¹⁶ Ω m² in the ab plane and 24.7 along c, with a harmonic mean of 19.2."]}, "run_times": {"this_property": ["r²SCAN+rVV10 single point with band energies (6 atoms, 400 k-points, bands at 68 k-points): 12 s on 4 vCPUs (AMD EPYC).", "r²SCAN+rVV10 single point with band energies, 8 runs (6 atoms, 400 k-points): from 6 s (bands at 168 k-points) to 28 s (bands at 2,719 k-points) on 16 vCPUs (AMD EPYC), summing to 1.7 min.", "BoltzTraP2, band interpolation and Boltzmann transport, 5 runs (6 atoms, 4 bands): from 5 s (68 irreducible k-points) to 42 s (2,719 irreducible k-points) on 4 vCPUs (AMD EPYC), summing to 68 s.", "Together these used 32 vCPU-minutes."]}}